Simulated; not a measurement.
{"formula": "ScTaO4", "space_group": "Pnc2", "property": "point defect", "of": {"defect": "Mg on Sc's site"}, "method": {"name": "DD-RSH-CAM supercell at one k-point, with the atoms held where r²SCAN left them after a search in PBEsol, and corrected for its size", "program": "VASP 6.6.1, with our DFT code for the band gap and the permittivities, and pydefect 0.10.1 for the correction", "known_error": "Four deep acceptors' levels were 0.4 to 1.2 eV deeper than measured."}, "notes": ["Charges from +3 to −1 were calculated, in a supercell of 96 atoms whose images lie 11.1 Å apart. There, at one mean-value k-point, away from Γ, VASP relaxed 15 defect structures with PBEsol, and then, with r²SCAN, the best at each charge that the defect held. A relaxation stops, often at its first step in the second functional, once it is predicted to gain under 4 meV more in the first or 8 meV in the second, and that gain is counted. One that runs out of steps may have up to 50 meV left. The size correction (after Kumagai and Oba) uses a static permittivity of 21 to 27 by axis.", "This Mg has no valence electron left to give once the defect's charge is −1, so at +1 the further holes are on the host's atoms. Only the nearest neighbours are listed, so longer bonds may be left out.", "The remaining notes are on the crystal's structure and ground state.", "In a wide-gap oxide of Ti, V, Nb, Ta, Mo or W, the gap in r²SCAN is typically 0 to 15% below the measured edge of absorption, by our tests."], "caution": "Some of these results are doubtful; see the notes after them.", "structure": {"cell": {"a": 5.141, "b": 4.781, "c": 5.686}, "sites": [["Sc", "2a", 0, 0, 0], ["Ta", "2b", 0.5, 0, 0.354], ["O", "4c", 0.1862, 0.212, 0.2857], ["O", "4c", 0.342, 0.738, 0.5638]], "relaxed_in": "r²SCAN", "starting_structure": "a calculated one from the Alexandria database"}, "values": {"host_band_gap_eV": 6.36, "stable_charges": [1, 0, -1], "further_charges_may_be_stable": true, "transition_levels": [{"charges": "+1/0", "above_valence_band_eV": 1.5, "below_conduction_band_eV": 4.86}, {"charges": "0/-1", "above_valence_band_eV": 1.89, "below_conduction_band_eV": 4.47}]}, "ground_state": {"method": "r²SCAN", "program": "our DFT code", "energy_above_hull_meV_per_atom": 17, "magnetic_order": "none"}, "notes_on_the_results": {"notes": ["VASP then ran DD-RSH-CAM on four of the defect's structures and on the perfect cell, with the atoms held. Those are the states that were stable in r²SCAN or might become so, and the hybrid hasn't tested any other charge. The valence-band top is the perfect cell's highest level, moved by r²SCAN's step from its k-point to the true top, and the gap of 6.4 eV is DD-RSH-CAM's by our DFT code. These values leave out spin–orbit coupling, which narrows the ground state's gap by 0.02 eV. DD-RSH-CAM's share of exact exchange falls from 100% at short range to 21% at long range, which is the inverse of the crystal's electronic permittivity, and is half way between at 0.3 Å. Where a band edge is made of d levels whose shell isn't full, DD-RSH-CAM's gap can be far too wide: by 1 to 3 eV in the monoxides from MnO to NiO (Liu et al., 2020, J. Phys.: Condens. Matter 32, 015502). In our tests it is 0.7 eV too wide in TiO₂, whose shell is empty, and in LiCoO₂, whose cobalt has no moment, it is 6.5 eV where HSE06 gives 4.2.", "A charge of +2 isn't counted, since in r²SCAN the last carrier at +2 lies on the host, and is repelled by the defect.", "As the Fermi level rises through the gap, the defect's charge seems to go from +2 to +1, then 0, then −1. (+2/+1) isn't settled, and came out 1.37 eV above the valence-band top and 4.98 eV below the conduction-band bottom. (+1/0) lies 1.50 eV above the valence-band top and 4.86 eV below the conduction-band bottom. (0/−1) lies 1.89 eV above the valence-band top and 4.47 eV below the conduction-band bottom.", "Counting from the valence-band top, the study from r²SCAN's energies, in HSE06's gap of 5.2 eV, has (+2/+1) at 0.68 eV; (+1/0) at 0.78 eV; (0/−1) at 0.97 eV. That puts (+2/+1) 4.56 eV, (+1/0) 4.46 eV and (0/−1) 4.27 eV below HSE06's conduction-band bottom. Not all of that study's levels are settled.", "At a charge of −1, it has 6 O at 2.09 to 2.14 Å, where Sc had 6 O at 2.07 to 2.14 Å. At a charge of 0, with one unpaired electron and 80% of the atoms' spin on one O, it has 6 O at 2.05 to 2.12 Å, where Sc had 6 O at 2.07 to 2.14 Å. At a charge of +1, it has 6 O at 1.95 to 2.20 Å, where Sc had 6 O at 2.07 to 2.14 Å, and lies 0.3 Å off the site, and one O atom has moved 1.0 Å off its site, and two O have formed a bond of 1.51 Å. At a charge of +2, with one unpaired electron and 69% of the atoms' spin on one O, it has 6 O at 1.91 to 2.23 Å, where Sc had 6 O at 2.07 to 2.14 Å, and lies 0.4 Å off the site, and one O atom has moved 1.1 Å off its site, and two O have formed a bond of 1.38 Å.", "At a charge of +2, DD-RSH-CAM leaves a force of 2.3 eV/Å, net of any in the perfect cell, on an atom, so that state might gain up to some tenths of an eV by relaxing.", "In the study in r²SCAN, the last hole at a charge of +1 is bound hardly more deeply, if at all, than one that traps itself in the perfect crystal, which gains 0.71 eV with its self-interaction avoided. So it may belong or pass to the host, and that charge may not be stable.", "The remaining notes are on the crystal's structure and ground state.", "The crystal lies 17 meV per atom above another structure of this formula, one from the Materials Project in space group P2/c."]}, "run_times": {"this_property": ["Our DFT code, r²SCAN DFPT permittivity and Born charges with their ground state (12 atoms, 72 k-points, further k-points of its own for the field's response): 8 s on 16 vCPUs (AMD EPYC).", "Our DFT code, RPA@r²SCAN dielectric matrix at one q-point with its ground state (12 atoms, 4 k-points, 1,254 empty bands, 150 eV screening cutoff): 62 s on 16 vCPUs (Intel Xeon).", "Our DFT code, DD-RSH-CAM single point (12 atoms, 36 k-points): 36 s on 16 vCPUs (Intel Xeon).", "Our DFT code, DD-RSH-CAM's screened stand-in single point with band energies (12 atoms, 36 k-points, bands at 1 k-point): 32 s on 16 vCPUs (Intel Xeon).", "Our DFT code, r²SCAN single point (12 atoms, 72 k-points): 10 s on 4 vCPUs (AMD EPYC).", "Our DFT code, HSE06 single point with band energies (12 atoms, 36 k-points, bands at 1 k-point): 24 s on 16 vCPUs (AMD EPYC).", "Our DFT code, r²SCAN single point with band energies (12 atoms, 128 k-points, bands at 4 k-points): 13 s on 4 vCPUs (AMD EPYC).", "Our DFT code, r²SCAN DFPT Γ-point phonons, permittivity and Born charges with their ground state (12 atoms, 72 k-points, further k-points of its own for the field's response): 25 s on 16 vCPUs (AMD EPYC).", "pydefect, finite-size charge corrections, 18 runs: 2 to 4 s each on 4 vCPUs (AMD EPYC), summing to 54 s.", "Its runs, timed or not, include those on the perfect crystal, and the semilocal search for the defect's structures."]}}